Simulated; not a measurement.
{"formula": "Hf2Rh2BiSb", "space_group": "Pm", "property": "orbital make-up of the electronic states", "method": {"name": "r²SCAN, with Löwdin's projections of the states", "program": "our DFT code", "known_error": "In our tests on 61 crystals, our DFT code and VASP agreed within 0.05 eV on a centre and 1 point on a share nine times in ten, but another choice of orbitals often changes a share by 10 to 60% of itself, and typically moves a centre by 0.1 eV, or by 0.3 for an early metal's d and 0.7 for a metal's p."}, "notes": ["Our DFT code projects the states on free atoms' orbitals, made orthogonal by Löwdin's method, and our own script averages over energy, so counts and shares are approximate.", "A shell's centre is the mean energy of the middle 80% of its filled states, over all its element's atoms, and its marks are the means around their 10% and 90% points. Its count includes its share of the bonds, so a formally empty shell has one too.", "Energies are from the valence-band top, and states are counted down to −12 eV, or −17 for Hf 5d, Bi 6s, Bi 6p, Sb 5s and Sb 5p. A shell may have gaps between its marks, so its centre is a mean and needn't be a level. Weight in a distant band can pull a mark far out, and the centre too.", "The shares of the highest filled and the lowest empty state are means over any states that are degenerate with them. Those within 0.3 eV can differ, since a flatter band nearby can outweigh that state.", "The rest of the states lies in shells that aren't named, such as most elements' outer s, or in no orbital, as between the atoms. Most metals' empty p shells aren't projected on, so their neighbours' counts and shares take in part of that weight.", "These states are calculated without spin–orbit coupling, which would split Bi 6p, Hf 5d and Sb 5p."], "caution": "The crystal's structure or ground state is in some doubt; see the notes after the results.", "structure": {"cell": {"a": 10.949, "b": 4.468, "c": 10.958, "beta": 109.5}, "sites": [["Hf", "1a", 0, 0, 0], ["Hf", "1a", 0.2468, 0, 0.751], ["Hf", "1a", 0.4976, 0, 0.4944], ["Hf", "1a", 0.7496, 0, 0.2485], ["Hf", "1b", 0.1235, 0.5, 0.37], ["Hf", "1b", 0.3721, 0.5, 0.124], ["Hf", "1b", 0.6257, 0.5, 0.8756], ["Hf", "1b", 0.8727, 0.5, 0.6235], ["Rh", "1a", 0.2449, 0, 0.9994], ["Rh", "1a", 0.4989, 0, 0.749], ["Rh", "1a", 0.7439, 0, 0.4939], ["Rh", "1a", 1.0001, 0, 0.2451], ["Rh", "1b", 0.1222, 0.5, 0.6282], ["Rh", "1b", 0.3725, 0.5, 0.3676], ["Rh", "1b", 0.6284, 0.5, 0.1277], ["Rh", "1b", 0.8774, 0.5, 0.8776], ["Bi", "1a", 0.4984, 0, 0.9996], ["Bi", "1a", 0.7489, 0, 0.7482], ["Bi", "1a", 0.9984, 0, 0.4976], ["Bi", "1b", 0.3727, 0.5, 0.6222], ["Sb", "1a", 0.2485, 0, 0.2478], ["Sb", "1b", 0.1233, 0.5, 0.8747], ["Sb", "1b", 0.6232, 0.5, 0.3725], ["Sb", "1b", 0.8745, 0.5, 0.1239]], "relaxed_in": "r²SCAN", "starting_structure": "a calculated one from the Open Quantum Materials Database"}, "values": {"filled_shells": {"Hf 5d": {"electrons_per_atom": 2.9, "centre_eV": -2.43, "lower_mark_eV": -6.3, "upper_mark_eV": -0.6}, "Rh 4d": {"electrons_per_atom": 8.4, "centre_eV": -2.94, "lower_mark_eV": -4.6, "upper_mark_eV": -1.4}, "Bi 6s": {"electrons_per_atom": 1.6, "centre_eV": -11.7, "lower_mark_eV": -12.2, "upper_mark_eV": -8.2}, "Bi 6p": {"electrons_per_atom": 3.5, "centre_eV": -3.47, "lower_mark_eV": -5.5, "upper_mark_eV": -0.9}, "Sb 5s": {"electrons_per_atom": 1.5, "centre_eV": -10.26, "lower_mark_eV": -10.7, "upper_mark_eV": -6.7}, "Sb 5p": {"electrons_per_atom": 3.6, "centre_eV": -3.63, "lower_mark_eV": -5.5, "upper_mark_eV": -1.0}}, "shares_within_0.3_eV_of_the_valence_band_top_percent": {"Hf 5d": 76, "Bi 6p": 8, "Sb 5p": 6, "Rh 4d": 5, "the rest": 5}, "shares_within_0.3_eV_of_the_conduction_band_bottom_percent": {"Hf 5d": 44, "Rh 4d": 30, "Bi 6p": 6, "Sb 5p": 6, "Bi 6s": 4, "Sb 5s": 2, "the rest": 9}, "shares_of_the_highest_filled_state_percent": {"Hf 5d": 86, "Bi 6p": 5, "Sb 5p": 3, "the rest": 6}, "shares_of_the_lowest_empty_state_percent": {"Hf 5d": 46, "Rh 4d": 38, "Bi 6p": 6, "Sb 5p": 6, "Bi 6s": 1, "the rest": 3}}, "ground_state": {"method": "r²SCAN", "program": "our DFT code", "energy_above_hull_meV_per_atom": 1, "magnetic_order": "none"}, "notes_on_the_results": {"notes": ["The remaining notes are on the crystal's structure and ground state.", "Without spin–orbit coupling, a narrow gap in r²SCAN of a compound of Sb, Te, Hg or Tl can be too wide as well as too narrow."]}, "run_times": {"this_property": ["Our DFT code, r²SCAN single point with density of states (24 atoms, 54 k-points, 468-point k-mesh for the density of states): 7.0 min on 16 vCPUs (AMD EPYC)."]}}